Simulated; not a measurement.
{"formula": "Pd5AuIn6", "space_group": "Cmmm", "property": "Mössbauer parameters", "of": {"nucleus": "197Au"}, "method": {"name": "r²SCAN", "program": "dft", "known_error": "Those of linear gold(I) were 11 to 38% too small, and those of square-planar gold(III) up to 1.9 mm/s off, most of all where the measured one is near zero."}, "notes": ["Spin–orbit coupling is left out, which can move the gradients at and beside Au and In. In our tests it moved some heavy elements' by next to nothing, and Bi's in Bi₂Se₃ by over half.", "The line was fitted to shifts from −1.47 to +2.45 mm/s, so one outside that range may be further off."], "values": {"sites": {"Au": {"isomer_shift_mm_per_s": null, "quadrupole_splitting_mm_per_s": 0.23}}}, "structure": {"cell": {"a": 4.655, "b": 14.052, "c": 6.541}, "sites": [["Pd", "2a", 0, 0, 0], ["Pd", "4i", 0, 0.3397, 0], ["Pd", "4j", 0, 0.3298, 0.5], ["Au", "2d", 0, 0, 0.5], ["In", "4l", 0, 0.5, 0.2484], ["In", "8n", 0, 0.1699, 0.2449]], "relaxed_in": "r²SCAN", "starting_structure": "a calculated one from the Alexandria database"}, "ground_state": {"method": "r²SCAN", "program": "dft", "energy_above_hull_meV_per_atom": 37, "magnetic_order": "none"}, "notes_on_the_results": {"notes": ["The parameters are for atoms at rest. Velocities are for the γ ray of 77.3 keV. The splitting has the sign of eQVzz, for the ground level's tabulated quadrupole moment Q of +547 mb (Stone, IAEA, INDC(NDS)-0833, 2021).", "At Au the isomer shift comes out as +2.69 mm/s.", "At Au, a coarser mesh of k-points changes the quadrupole splitting by 0.08 mm/s.", "So its gradient, in 10²¹ V/m², isn't given as a value: Vzz = +2.09 along b and η = 0.30.", "By Löwdin's projections in the DFT code, Au's d orbitals hold 9.65 electrons, and dxy + dx²−y² − (dxz + dyz)/2 − dz² is −0.01, with z along the axis of Vzz. These counts move charge from anions to cations, so they compare only between sites with like neighbours, and to about 0.03 electron. A positive imbalance makes Vzz more positive, but uneven p orbitals, which aren't counted, often outweigh it.", "The isomer shift is against a source in Pt, from the density at the nucleus by a straight line that is fitted to the measured shifts of 12 sites. It misses those by nearly a fifth of their range, so the shift isn't given as a value.", "The remaining notes are on the crystal's structure and ground state.", "The crystal's relaxation began in space group P2/m with 12 atoms in the primitive cell, and ended within 0.03 Å of the higher symmetry of space group Cmmm."]}, "run_times": {"this_property": ["r²SCAN single point with electric field gradients (12 atoms, 900 k-points): 23 s on 16 vCPUs (Intel Xeon).", "r²SCAN single point with electric field gradients on a coarser k-mesh as a check (12 atoms, 400 k-points): 3.2 min on 4 vCPUs (Intel Xeon).", "r²SCAN single point (12 atoms, 400 k-points): 26 s on 16 vCPUs (AMD EPYC).", "Together these used 26 vCPU-minutes."]}}